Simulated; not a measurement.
{"formula": "Ba2Sr(AsO4)2", "space_group": "R-3m", "property": "infrared spectrum", "method": {"name": "r²SCAN, from the harmonic vibrations at Γ and the Born charges", "program": "dft", "known_error": "In our tests of r²SCAN on 200 measured infrared and Raman lines of 41 crystals, half of the frequencies were within 1.6% and nine in ten within 7%, soft ones worst, but no intensity was compared with a measurement."}, "notes": ["By symmetry, the optical modes are 5A1g + 6Eg, seen in Raman spectra alone; 5A2u + 6Eu, seen in infrared spectra alone; and A1u + A2g, seen in neither.", "Only a few kinds of bond are examined in naming a mode's motion, so it may also stretch others.", "The lines are at their harmonic, transverse frequencies, and a negative one is imaginary. Stability away from Γ wasn't calculated. Intensities are areas, averaged over directions and for a mole of the formula as it's written. A relative one has the largest as 100, and is null where symmetry forbids the line. Brackets give the direction of the field that is absorbed. Only the main shares of the kinetic energy are given.", "The remaining notes are on the crystal's structure and ground state.", "The gap in r²SCAN is typically 20 to 30% too narrow, by our tests."], "caution": "Some of these results are doubtful; see the notes after them.", "structure": {"cell": {"a": 5.726, "c": 21.01}, "sites": [["Ba", "6c", 0, 0, 0.2045], ["Sr", "3a", 0, 0, 0], ["As", "6c", 0, 0, 0.4037], ["O", "6c", 0, 0, 0.324], ["O", "18h", 0.1615, 0.8385, 0.5695]], "relaxed_in": "r²SCAN", "starting_structure": "a calculated one, made by putting other elements into a structure from the Materials Project or the Crystallography Open Database and relaxing it with the learned potential PET-OMat"}, "values": {"infrared_active_lines": 11, "strongest_line_cm-1": null, "as_calculated_for_the_unstable_structure": {"strongest_line_cm-1": 786, "its_intensity_km_per_mol": 2291, "total_intensity_km_per_mol": 6893, "highest_polar_longitudinal_frequency_cm-1": 932, "lines": [{"frequency_cm-1": -38, "symmetry": "Eu (⊥ c)", "relative_intensity": 15, "raman_active": false, "kinetic_energy": "Sr 50%, O 46%"}, {"frequency_cm-1": 103, "symmetry": "Eu (⊥ c)", "relative_intensity": 18, "raman_active": false, "kinetic_energy": "Ba 55%, O 20%"}, {"frequency_cm-1": 107, "symmetry": "Eg", "relative_intensity": null, "raman_active": true, "kinetic_energy": "Ba 84%"}, {"frequency_cm-1": 107, "symmetry": "A1g", "relative_intensity": null, "raman_active": true, "kinetic_energy": "Ba 81%"}, {"frequency_cm-1": 125, "symmetry": "Eg", "relative_intensity": null, "raman_active": true, "kinetic_energy": "O 43%, As 42%", "motion": "shifts AsO₄ groups"}, {"frequency_cm-1": 135, "symmetry": "A2g", "relative_intensity": null, "raman_active": false, "kinetic_energy": "O 100%", "motion": "turns AsO₄ groups"}, {"frequency_cm-1": 145, "symmetry": "A1u", "relative_intensity": null, "raman_active": false, "kinetic_energy": "O 100%", "motion": "turns AsO₄ groups"}, {"frequency_cm-1": 148, "symmetry": "A2u (∥ c)", "relative_intensity": 4, "raman_active": false, "kinetic_energy": "Sr 82%"}, {"frequency_cm-1": 150, "symmetry": "Eg", "relative_intensity": null, "raman_active": true, "kinetic_energy": "O 95%", "motion": "turns AsO₄ groups"}, {"frequency_cm-1": 169, "symmetry": "A2u (∥ c)", "relative_intensity": 17, "raman_active": false, "kinetic_energy": "Ba 56%, O 22%, As 20%"}, {"frequency_cm-1": 170, "symmetry": "Eu (⊥ c)", "relative_intensity": 14, "raman_active": false, "kinetic_energy": "O 68%, Sr 23%", "motion": "turns AsO₄ groups"}, {"frequency_cm-1": 175, "symmetry": "A1g", "relative_intensity": null, "raman_active": true, "kinetic_energy": "As 50%, O 32%, Ba 18%", "motion": "shifts AsO₄ groups"}, {"frequency_cm-1": 314, "symmetry": "Eg", "relative_intensity": null, "raman_active": true, "kinetic_energy": "O 100%", "motion": "bends AsO₄ groups"}, {"frequency_cm-1": 341, "symmetry": "Eu (⊥ c)", "relative_intensity": 2, "raman_active": false, "kinetic_energy": "O 96%", "motion": "bends AsO₄ groups"}, {"frequency_cm-1": 371, "symmetry": "Eu (⊥ c)", "relative_intensity": 39, "raman_active": false, "kinetic_energy": "O 71%, As 28%", "motion": "bends AsO₄ groups"}, {"frequency_cm-1": 379, "symmetry": "A2u (∥ c)", "relative_intensity": 26, "raman_active": false, "kinetic_energy": "O 72%, As 27%", "motion": "bends AsO₄ groups"}, {"frequency_cm-1": 393, "symmetry": "Eg", "relative_intensity": null, "raman_active": true, "kinetic_energy": "O 76%, As 24%", "motion": "bends AsO₄ groups"}, {"frequency_cm-1": 461, "symmetry": "A1g", "relative_intensity": null, "raman_active": true, "kinetic_energy": "O 83%, As 16%", "motion": "bends AsO₄ groups"}, {"frequency_cm-1": 784, "symmetry": "Eg", "relative_intensity": null, "raman_active": true, "kinetic_energy": "O 79%, As 21%", "motion": "stretches As–O antisymmetrically"}, {"frequency_cm-1": 786, "symmetry": "Eu (⊥ c)", "relative_intensity": 100, "raman_active": false, "kinetic_energy": "O 79%, As 21%", "motion": "stretches As–O antisymmetrically"}, {"frequency_cm-1": 803, "symmetry": "A2u (∥ c)", "relative_intensity": 23, "raman_active": false, "kinetic_energy": "O 93%", "motion": "stretches As–O"}, {"frequency_cm-1": 816, "symmetry": "A1g", "relative_intensity": null, "raman_active": true, "kinetic_energy": "O 92%", "motion": "stretches As–O"}, {"frequency_cm-1": 856, "symmetry": "A1g", "relative_intensity": null, "raman_active": true, "kinetic_energy": "O 87%", "motion": "stretches As–O"}, {"frequency_cm-1": 874, "symmetry": "A2u (∥ c)", "relative_intensity": 42, "raman_active": false, "kinetic_energy": "O 89%", "motion": "stretches As–O"}]}}, "ground_state": {"method": "r²SCAN", "program": "dft", "energy_above_hull_meV_per_atom": 9, "magnetic_order": "none"}, "notes_on_the_results": {"notes": ["No line or strength counts as a value, since the structure is unstable.", "The Born charges, as means over directions and each element's atoms, are 2.87 for Ba, 2.55 for Sr, 3.31 for As and −1.87 for O. A line's dipole needn't follow from the mean Born charges, since their principal values run from −2.85 to −1.33 for O.", "An imaginary frequency means that in r²SCAN the crystal would distort along that vibration. Moving the atoms along the vibration at 38i cm⁻¹ would lower the space group to Cm or C2, or further, depending on how its components are combined."]}, "run_times": {"this_property": ["r²SCAN DFPT Γ-point phonons, permittivity and Born charges with their ground state (13 atoms, 4×4×4 k-mesh, further k-points of its own for the field's response): 20 s on 16 vCPUs (Intel Xeon)."]}}